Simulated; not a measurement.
{"material": "amorphous SiO₂/largely crystalline HfO₂ with an oxide layer of 75% Y and 25% Lu", "family": "dipole layers between amorphous silica and largely crystalline hafnia", "design": {"dopant": "Y", "codopant": "Lu", "share": 25}, "added_cations_1e14_per_cm2": {"Lu": 1.81, "Y": 5.44}, "method": "Learned potentials made this structure. NEP89 quenched the two films, and PET-MAD relaxed them, and then, with every mass set to 25 u, melted the middle of the stack at 5000 K, held it at 3200 K for 4.5 ps, cooled it to 1400 K in 9 ps and then to 100 K, and relaxed it. r²SCAN at 500 eV (PAW, Γ point, dipole correction) then relaxed it for up to 12 steps, towards 0.12 eV/Å. Atoms tagged 0 stayed where the potentials put them, and those tagged 2 moved as one body. The undoped stacks' and crystalline oxides' values were calculated beforehand in the DFT code, with the same PAW files. A threshold shift is the vacuum step of a blank, which is the same stack with a layer of HfO₂, less this stack's.", "check_against_measurements": "This method missed its check: for six elements, differences between mean shifts were 0.32 V off, where 0.25 was allowed and predicting no change gives 0.44. That supports a large change's direction, and not its size. The other quantities are unchecked. No measured shift was compared for Lu. Measured with Y alone, in other stacks: −0.14 V for 0.1 nm of its oxide, and −0.22 V for 0.7 nm (Zheng et al., IEEE Transactions on Electron Devices, 2022).", "limits": "There is no silicon channel, gate metal or fixed charge, and the layer was put at the interface by hand. The potentials have no explicit long-range electrostatics. PET-MAD's energies favour large dipoles more than r²SCAN's do, so it probably exaggerates differences between layers. The slab's free faces can set its gap. The melt's height is fixed by an assumed volume for each oxide, which the added thickness mostly repeats.", "note": "This is one small glass. Its step scatters from glass to glass by 0.6 to 1.2 V, depending on the layer, so only the mean of many is a prediction. A state's shares are as the DFT code divides it among the atoms, and another division would give other shares.", "zero_of_the_shifts": "The blank only adds HfO₂ to HfO₂, which should shift nothing, yet its vacuum step lies 0.26 ± 0.05 V from that of the stack with no layer, for an unknown cause. So the zero of these shifts is unsure by about that much, and those from the blank were mostly more negative than the measured ones.", "threshold_shift_of_all_cells_V": {"mean": -0.288, "standard_error": 0.077, "cells": 128, "mean_from_the_stack_with_no_layer": -0.024}, "r2SCAN": {"vacuum_step_hafnia_less_silica_eV": -2.989, "slab_gap_eV": 2.944, "highest_filled_state_shares": {"O": 0.95, "Si": 0.03, "Hf": 0.0, "Lu": 0.0, "Y": 0.02}, "lowest_empty_state_shares": {"O": 0.4, "Si": 0.0, "Hf": 0.59, "Lu": 0.0, "Y": 0.0}, "threshold_shift_V": 1.309, "largest_force_left_eV_per_angstrom": 0.069, "dopants": {"Lu": {"effective_coordination_number": 4.71, "oxygen_bond_angstrom": 2.156, "share_of_its_oxygens_on_Si": 0.22, "share_of_its_oxygens_on_Hf": 0.56}, "Y": {"effective_coordination_number": 5.09, "oxygen_bond_angstrom": 2.232, "share_of_its_oxygens_on_Si": 0.54, "share_of_its_oxygens_on_Hf": 0.38}}, "Si_O_Si_bridges": 41, "oxygens_on_one_Si": 14, "O_O_bonds": 0}, "structure_from_the_learned_potentials": {"cell_angstrom": [10.5, 10.5, 29.0], "elements": "O O Si O O Si O Si Si O O O Si O O O O O O O O O O Si O O O O O Si Si O Si Si O O O O Si O O O O Si Si O Si Si Si O O Si Si O Si O O O Si O O O Si O Si O O Si O O O Si O O Hf O O O Hf O Hf O O O O O O Hf O O Hf O O O O O Hf O Hf O Hf O Hf O Hf Hf O Hf Hf Hf O Hf O O Hf O O Hf O Hf O Hf O O O O O O O O Hf Hf O Hf O O O O Hf O Hf O O O Lu O O Y O Y Lu Y O O O O O O O Y Y O Y O", "tags": "10111001000001111011110001100110010111100010001010000010110100100001101012122121121112211211112112221122221222212121212211221221111211122221121211111111111111111111", "positions_angstrom": [[6.621, 6.54, 10.778], [4.267, 9.809, 8.727], [1.456, 1.339, 11.476], [8.167, 6.754, 18.982], [1.682, 0.72, 12.968], [1.011, 0.326, 6.68], [6.202, 9.382, 6.807], [9.265, 9.62, 15.241], [4.406, 6.244, 7.149], [1.91, 1.123, 5.578], [3.037, 5.492, 7.539], [6.726, 3.792, 5.119], [10.164, 8.204, 6.567], [0.982, 6.509, 10.092], [2.374, 0.664, 15.739], [3.469, 9.097, 14.192], [8.742, 0.319, 16.196], [7.624, 4.59, 7.537], [2.648, 8.348, 9.963], [8.503, 9.497, 13.848], [1.791, 3.003, 11.668], [2.343, 0.478, 10.408], [8.337, 10.475, 7.797], [10.288, 6.881, 9.109], [7.386, 8.302, 8.846], [1.807, 3.958, 9.249], [7.54, 8.829, 11.52], [5.408, 3.419, 7.401], [9.9, 5.67, 8.103], [2.302, 6.995, 10.849], [7.427, 8.495, 13.11], [10.489, 1.35, 7.385], [3.357, 1.663, 6.105], [2.743, 3.939, 10.579], [8.288, 2.269, 6.466], [4.823, 0.469, 12.675], [3.036, 5.518, 11.009], [10.386, 1.37, 11.052], [7.602, 7.692, 10.33], [9.252, 4.658, 5.615], [2.946, 2.609, 7.386], [0.332, 9.541, 5.954], [6.006, 8.874, 13.813], [2.288, 4.052, 7.714], [7.985, 3.82, 6.147], [8.599, 2.178, 9.101], [8.979, 2.222, 10.701], [4.647, 9.438, 7.186], [2.72, 9.843, 9.279], [0.233, 6.815, 5.932], [1.908, 10.267, 7.904], [6.268, 4.406, 8.39], [8.918, 1.454, 7.704], [4.84, 5.424, 5.783], [2.992, 7.542, 13.806], [10.433, 8.205, 8.181], [2.21, 7.536, 12.378], [6.532, 3.847, 9.875], [7.622, 9.087, 7.461], [9.121, 7.093, 10.22], [4.16, 0.255, 6.333], [5.475, 5.844, 8.357], [1.247, 0.849, 14.557], [4.175, 7.852, 6.939], [10.364, 5.351, 6.57], [8.543, 8.26, 6.408], [1.026, 4.237, 6.713], [4.872, 10.062, 13.978], [5.889, 3.45, 12.909], [4.233, 2.712, 5.189], [7.737, 1.64, 11.51], [5.255, 3.833, 5.804], [6.63, 4.948, 15.697], [6.624, 0.807, 23.821], [6.745, 2.55, 19.556], [6.628, 4.306, 23.831], [1.373, 0.805, 23.821], [8.056, 0.969, 19.776], [2.669, 9.547, 23.452], [3.958, 7.873, 16.7], [6.617, 5.929, 19.775], [9.394, 2.554, 22.062], [5.548, 0.888, 20.232], [1.075, 4.622, 18.11], [8.117, 2.605, 17.816], [9.066, 7.806, 23.873], [6.672, 6.053, 21.869], [4.049, 4.091, 18.454], [5.414, 4.177, 20.153], [6.669, 9.556, 21.864], [1.462, 6.03, 19.697], [0.726, 0.771, 20.208], [2.778, 7.614, 19.841], [5.754, 7.87, 20.185], [6.674, 2.563, 21.867], [0.223, 5.156, 14.735], [9.418, 4.105, 18.4], [1.421, 6.051, 21.869], [2.671, 2.55, 23.455], [6.625, 7.808, 23.822], [6.786, 9.796, 19.78], [7.897, 4.272, 19.742], [7.921, 9.553, 23.447], [4.141, 9.549, 22.062], [0.007, 0.804, 22.347], [7.922, 2.552, 23.451], [5.17, 0.504, 15.306], [7.922, 6.053, 23.454], [2.67, 6.048, 23.456], [0.006, 7.803, 22.348], [3.814, 7.8, 23.879], [4.326, 8.092, 18.59], [3.819, 4.299, 23.881], [9.237, 8.157, 16.022], [5.255, 7.801, 22.351], [0.145, 7.775, 20.087], [4.144, 6.051, 22.068], [9.228, 0.758, 18.086], [1.373, 7.8, 23.824], [0.01, 4.304, 22.352], [0.277, 9.674, 18.0], [1.428, 9.42, 19.694], [9.066, 0.801, 23.872], [9.393, 9.555, 22.056], [5.122, 6.049, 18.33], [3.814, 0.795, 23.874], [1.424, 2.56, 21.868], [0.362, 9.941, 14.904], [0.074, 4.363, 20.244], [9.517, 5.644, 17.062], [1.288, 5.618, 16.318], [5.26, 4.303, 22.355], [0.363, 2.164, 14.658], [1.435, 2.726, 19.701], [5.435, 2.679, 17.934], [4.146, 2.553, 22.068], [1.42, 9.551, 21.865], [9.069, 4.302, 23.875], [5.255, 0.801, 22.349], [1.111, 7.171, 17.701], [9.546, 7.786, 18.027], [1.377, 4.303, 23.829], [2.958, 2.328, 18.513], [9.394, 6.053, 22.065], [8.548, 5.816, 15.063], [3.272, 4.865, 16.64], [2.933, 9.74, 18.372], [10.458, 3.657, 13.2], [8.363, 9.346, 18.59], [6.752, 2.983, 14.722], [4.849, 6.108, 15.822], [5.594, 1.947, 11.312], [0.016, 2.341, 18.326], [8.415, 4.039, 13.878], [9.284, 3.738, 11.26], [4.157, 6.47, 13.928], [7.797, 6.941, 13.441], [2.776, 4.51, 19.981], [5.554, 9.673, 18.215], [7.274, 4.801, 11.76], [1.978, 9.009, 16.338], [1.909, 7.215, 15.035], [4.238, 0.832, 17.271], [4.024, 3.065, 10.406]]}, "structure_after_r2SCAN": {"cell_angstrom": [10.5, 10.5, 29.0], "elements": "O O Si O O Si O Si Si O O O Si O O O O O O O O O O Si O O O O O Si Si O Si Si O O O O Si O O O O Si Si O Si Si Si O O Si Si O Si O O O Si O O O Si O Si O O Si O O O Si O O Hf O O O Hf O Hf O O O O O O Hf O O Hf O O O O O Hf O Hf O Hf O Hf O Hf Hf O Hf Hf Hf O Hf O O Hf O O Hf O Hf O Hf O O O O O O O O Hf Hf O Hf O O O O Hf O Hf O O O Lu O O Y O Y Lu Y O O O O O O O Y Y O Y O", "tags": "10111001000001111011110001100110010111100010001010000010110100100001101012122121121112211211112112221122221222212121212211221221111211122221121211111111111111111111", "positions_angstrom": [[6.582, 6.625, 10.818], [4.267, 9.809, 8.727], [1.574, 1.453, 11.375], [8.32, 7.053, 18.595], [1.872, 0.859, 12.85], [1.011, 0.326, 6.68], [6.202, 9.382, 6.807], [9.454, 9.821, 14.956], [4.406, 6.244, 7.149], [1.91, 1.123, 5.578], [3.037, 5.492, 7.539], [6.726, 3.792, 5.119], [10.164, 8.204, 6.567], [0.965, 6.505, 10.113], [2.585, 0.875, 15.535], [3.639, 9.297, 13.965], [8.879, 0.522, 15.877], [7.624, 4.59, 7.537], [2.612, 8.342, 9.791], [8.717, 9.689, 13.557], [1.935, 3.1, 11.616], [2.392, 0.523, 10.339], [8.337, 10.475, 7.797], [10.288, 6.881, 9.109], [7.386, 8.302, 8.846], [1.81, 3.974, 9.246], [7.59, 8.952, 11.38], [5.408, 3.419, 7.401], [9.9, 5.67, 8.103], [2.339, 7.036, 10.722], [7.569, 8.682, 12.967], [10.489, 1.35, 7.385], [3.357, 1.663, 6.105], [2.836, 4.017, 10.497], [8.288, 2.269, 6.466], [4.943, 0.49, 12.346], [3.117, 5.594, 10.898], [10.489, 1.524, 11.031], [7.602, 7.714, 10.307], [9.252, 4.658, 5.615], [2.946, 2.609, 7.386], [0.332, 9.541, 5.954], [6.199, 9.08, 13.751], [2.288, 4.052, 7.714], [7.985, 3.82, 6.147], [8.599, 2.178, 9.101], [9.066, 2.338, 10.661], [4.647, 9.438, 7.186], [2.731, 9.865, 9.237], [0.233, 6.815, 5.932], [1.908, 10.267, 7.904], [6.268, 4.406, 8.39], [8.918, 1.454, 7.704], [4.84, 5.424, 5.783], [3.192, 7.745, 13.537], [10.433, 8.205, 8.181], [2.302, 7.693, 12.201], [6.598, 3.886, 9.873], [7.622, 9.087, 7.461], [9.094, 7.042, 10.218], [4.16, 0.255, 6.333], [5.475, 5.844, 8.357], [1.428, 1.072, 14.399], [4.175, 7.852, 6.939], [10.364, 5.351, 6.57], [8.543, 8.26, 6.408], [1.026, 4.237, 6.713], [5.042, 10.25, 13.734], [6.003, 3.547, 12.874], [4.233, 2.712, 5.189], [7.881, 1.823, 11.594], [5.255, 3.833, 5.804], [6.864, 5.16, 15.539], [6.842, 1.051, 23.399], [6.962, 2.79, 19.114], [6.845, 4.55, 23.409], [1.591, 1.049, 23.4], [8.268, 1.228, 19.38], [2.886, 9.791, 23.031], [4.194, 8.111, 16.358], [6.828, 6.163, 19.364], [9.612, 2.799, 21.64], [5.755, 1.139, 19.799], [1.345, 4.766, 17.73], [8.344, 2.817, 17.394], [9.283, 8.051, 23.452], [6.89, 6.297, 21.448], [4.29, 4.334, 18.035], [5.636, 4.39, 19.733], [6.887, 9.801, 21.442], [1.708, 6.263, 19.289], [0.913, 1.01, 19.797], [2.997, 7.852, 19.481], [5.968, 8.116, 19.803], [6.891, 2.807, 21.446], [0.425, 5.354, 14.427], [9.656, 4.295, 18.005], [1.639, 6.295, 21.448], [2.889, 2.795, 23.033], [6.843, 8.052, 23.401], [7.016, 10.033, 19.37], [8.114, 4.513, 19.306], [8.138, 9.797, 23.026], [4.359, 9.793, 21.64], [0.225, 1.049, 21.926], [8.139, 2.797, 23.03], [5.364, 0.812, 14.964], [8.139, 6.298, 23.033], [2.887, 6.293, 23.035], [0.224, 8.048, 21.927], [4.032, 8.045, 23.458], [4.55, 8.34, 18.236], [4.037, 4.543, 23.46], [9.434, 8.361, 15.724], [5.473, 8.045, 21.93], [0.36, 8.009, 19.702], [4.361, 6.295, 21.647], [9.472, 0.972, 17.727], [1.59, 8.045, 23.403], [0.228, 4.548, 21.93], [0.518, 9.883, 17.62], [1.648, 9.658, 19.308], [9.283, 1.045, 23.451], [9.61, 9.799, 21.634], [5.322, 6.298, 17.963], [4.031, 1.04, 23.453], [1.641, 2.805, 21.446], [0.55, 10.159, 14.703], [0.291, 4.604, 19.832], [9.778, 5.894, 16.789], [1.544, 5.805, 15.962], [5.478, 4.547, 21.934], [0.544, 2.379, 14.52], [1.676, 2.981, 19.272], [5.681, 2.932, 17.461], [4.363, 2.798, 21.646], [1.637, 9.796, 21.444], [9.286, 4.546, 23.454], [5.472, 1.045, 21.928], [1.365, 7.351, 17.374], [9.784, 8.002, 17.696], [1.594, 4.548, 23.408], [3.22, 2.567, 18.147], [9.611, 6.298, 21.644], [8.753, 5.986, 14.838], [3.53, 5.106, 16.249], [3.178, 9.978, 18.046], [10.589, 3.794, 12.976], [8.636, 9.588, 18.274], [6.939, 3.1, 14.654], [5.13, 6.369, 15.469], [5.735, 2.098, 11.199], [0.253, 2.552, 17.927], [8.574, 4.179, 13.729], [9.391, 3.885, 11.091], [4.385, 6.705, 13.591], [7.912, 7.137, 13.33], [3.022, 4.765, 19.572], [5.806, 9.894, 17.811], [7.382, 4.899, 11.687], [2.208, 9.204, 16.025], [2.139, 7.397, 14.773], [4.452, 1.063, 16.936], [4.109, 3.145, 10.283]]}, "run_times": ["melt and quench of 2 cells with the learned potential PET-MAD, 64 runs (164 atoms): 2,551 to 5,134 s each on 4 vCPUs (AMD EPYC, Intel Xeon).", "r²SCAN relaxation, 128 runs (164 atoms): 140 to 786 s each on 16 vCPUs (AMD EPYC, Intel Xeon).", "HSE06 single point, 4 runs (164 atoms): 558 to 772 s each on 16 vCPUs (AMD EPYC)."]}